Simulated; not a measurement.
{"material": "amorphous Zr₅₇Hf₄₃ oxide", "family": "amorphous high-κ oxides", "design": {"base": "Zr", "second": "Hf", "second_percent": 43, "third": null, "third_percent": 0, "fourth": null, "fourth_percent": 0, "nitrogen": 0}, "nominal_atomic_percent": {"Hf": 14.33, "O": 66.67, "Zr": 19.0}, "method": "One cell of this glass, which learned potentials quenched from the melt and DFT then relaxed. One cell's values scatter about the glass's. Springs kept the hot anions from pairing. So fast a quench leaves more disorder than a real glass has, and the composition may really crystallise or unmix. VASP then calculated the cells in r²SCAN+rVV10 at one k-point, without spin. A cell counts as relaxed if no force is over 0.15 eV/Å. A learned potential proposes how the ions follow a strain or a field, and directions in which it slides are pinned. That can leave one cell's modulus a fifth too high. The moduli are Voigt's averages, an upper bound. Neighbours are counted within 1.32 times the cation's usual distance to its three nearest anions, and their means are over the cations. The mean bond length averages each kind of bond's median. The formation energy is from the elements' crystals and molecules, whose runs had their own cutoff and k-meshes, with no correction. The electrons' responses are plain r²SCAN's. The spectrum is of independent electrons on a finer mesh, with the empty bands raised by HSE06's shift. Tauc's line is fitted where α is 30,000 to 200,000 per cm, and no gap is given where it ends well below the cells' lowest transitions. The index is at 633 nm, from ε∞ in a finite field, with that spectrum's dispersion.", "check_against_measurements": {"summary": "Against measurements on dense films and bulk glasses of oxides and oxynitrides, this method's mean error, and its root-mean-square error in a change, were: density 1% low and 5% (45 cases); Young's modulus 18% low and 21% (29 cases); index 1% high and 3% (34 cases); dielectric constant κ 3% low and 37% (76 cases); Tauc gap 13% low and 23% (31 cases, and 1 with no value). Over amorphous materials of all sorts, they were 1% high and 2% for 50 bond lengths, and 1% high and 13% for 53 coordination numbers. No formation energy or thermal conductivity was compared.", "properties": {"density": {"bar": "met", "least_change_taken_as_resolved": "12%"}, "Young's modulus": {"bar": "missed, with an error in a change of 21% (23% among films), against a bar of 11% and 64% for predicting no change", "least_change_taken_as_resolved": "26%"}, "refractive index": {"bar": "missed, with an error in a change of 4.1% among films, against a bar of 3.5% and 19% for predicting no change", "least_change_taken_as_resolved": "7%"}, "dielectric constant κ": {"bar": "missed, with an error in a change of 37% (45% among films), against a bar of 15% and 90% for predicting no change", "least_change_taken_as_resolved": "57%"}, "Tauc gap": {"bar": "missed, with an error in a change of 23%, against a bar of 9% and 39% for predicting no change", "least_change_taken_as_resolved": "26%"}, "mean bond length": {"bar": "missed, with an error in a change of 2.7% among films, against a bar of 2% and 22% for predicting no change", "least_change_taken_as_resolved": "4%"}, "mean coordination number": {"bar": "missed, with an error in a change of 13% (15% among films), against a bar of 10% and 69% for predicting no change", "least_change_taken_as_resolved": "17%"}}}, "known_limit": "In the comparison with measurements, five of nine films with much La or Zr had a calculated κ of 1.6 to 1.8 times the measured one, though two of LaLuO₃ had a third too little. So a rise in κ that comes from adding either may not be real.", "atoms_in_the_cell": {"Hf": 15, "O": 68, "Zr": 19}, "density_g_per_cm3": 7.421, "mean_coordination": 6.706, "mean_bond_length_angstrom": 2.126, "formation_energy_ev_per_atom": -3.688, "static_dielectric_constant": 23.049, "refractive_index": 2.176, "tauc_gap_ev": 5.029, "electronic_dielectric_constant": 4.579, "hse06_gap_between_levels_at_gamma_ev": 5.119, "failures": ["It gave no elastic constants. They came out unstable, which this method's noise can cause."], "structure_from_the_learned_potential": {"cubic_cell_side_angstrom": 10.748, "positions_angstrom": {"Hf": [[1.581, 7.285, 9.651], [4.653, 4.518, 0.115], [5.079, 2.866, 7.891], [9.639, 7.078, 7.707], [1.629, 3.749, 4.506], [7.225, 8.284, 9.66], [6.135, 8.732, 4.976], [6.66, 6.433, 2.431], [8.039, 10.714, 7.489], [2.682, 2.061, 9.929], [0.245, 1.004, 5.944], [3.034, 8.447, 6.279], [4.515, 7.63, 0.482], [6.999, 9.777, 2.08], [8.542, 3.283, 7.029]], "O": [[8.988, 3.824, 8.974], [0.467, 0.928, 0.889], [10.107, 10.482, 4.51], [5.79, 9.221, 0.356], [2.146, 7.61, 4.584], [4.216, 9.595, 5.135], [7.144, 3.39, 5.523], [5.432, 2.642, 10.069], [9.081, 8.898, 10.241], [4.89, 7.468, 6.276], [7.984, 5.123, 3.278], [0.394, 8.335, 8.377], [10.533, 2.724, 7.156], [8.158, 2.751, 0.306], [3.181, 9.681, 7.783], [2.102, 2.009, 5.971], [8.394, 1.727, 3.305], [5.374, 5.741, 3.886], [3.274, 4.972, 4.832], [7.033, 2.107, 8.038], [4.973, 1.977, 5.943], [7.997, 7.96, 1.829], [0.566, 6.706, 0.611], [4.019, 1.218, 8.541], [5.782, 4.852, 9.114], [3.555, 0.463, 0.275], [6.445, 6.749, 0.227], [0.445, 2.029, 4.121], [9.009, 0.828, 9.461], [10.255, 7.134, 3.092], [6.059, 2.883, 3.203], [1.118, 1.01, 9.189], [5.674, 8.248, 2.933], [4.989, 4.571, 6.768], [6.605, 10.377, 9.058], [8.925, 10.327, 1.681], [3.133, 8.757, 10.242], [6.28, 0.862, 1.254], [3.13, 8.152, 1.966], [8.674, 1.389, 6.085], [7.493, 7.256, 4.636], [8.174, 6.541, 9.035], [1.025, 3.466, 10.076], [3.547, 6.131, 10.041], [6.442, 4.451, 1.145], [1.675, 10.102, 5.526], [0.566, 9.516, 2.507], [5.306, 7.963, 8.899], [7.383, 10.048, 3.978], [3.517, 2.685, 3.79], [9.031, 5.325, 6.615], [10.513, 4.666, 3.974], [0.357, 5.856, 8.665], [4.492, 5.947, 1.654], [10.146, 3.121, 1.764], [8.189, 8.662, 7.75], [3.152, 3.641, 8.625], [0.825, 9.095, 0.003], [10.119, 7.607, 5.78], [5.231, 0.587, 3.692], [3.435, 3.102, 0.877], [10.122, 10.474, 7.323], [8.976, 5.303, 0.92], [1.962, 5.038, 2.671], [2.859, 0.389, 2.837], [6.569, 10.409, 6.211], [1.241, 4.756, 6.163], [2.713, 6.929, 7.744]], "Zr": [[4.433, 1.629, 2.141], [7.918, 3.39, 2.269], [4.585, 6.253, 7.928], [1.109, 4.122, 7.936], [10.224, 0.88, 2.74], [3.434, 0.761, 4.925], [0.404, 8.749, 4.437], [6.895, 1.326, 4.752], [0.027, 5.207, 1.99], [10.214, 2.355, 10.519], [10.606, 10.171, 9.271], [6.973, 1.389, 10.175], [7.758, 4.93, 10.165], [9.946, 8.394, 1.321], [3.359, 6.354, 3.385], [5.074, 3.945, 4.784], [4.411, 10.045, 9.196], [9.135, 6.075, 4.711], [2.275, 9.855, 1.312]]}}, "structure_relaxed_by_dft": {"cubic_cell_side_angstrom": 10.715, "positions_angstrom": {"Hf": [[1.746, 7.298, 9.656], [4.617, 4.546, 0.08], [5.128, 2.888, 8.034], [9.692, 7.194, 7.711], [1.671, 3.629, 4.713], [7.238, 8.283, 9.547], [6.003, 8.56, 4.83], [6.782, 6.421, 2.376], [7.932, 10.708, 7.419], [2.73, 2.102, 10.011], [0.223, 0.893, 5.85], [2.916, 8.221, 6.065], [4.57, 7.827, 0.581], [7.044, 9.8, 1.962], [8.478, 3.272, 7.059]], "O": [[9.209, 3.816, 8.999], [0.553, 0.946, 1.007], [9.946, 10.389, 4.477], [5.921, 9.399, 0.255], [1.923, 7.413, 4.469], [4.052, 9.093, 4.636], [7.511, 4.229, 5.578], [5.467, 2.563, 10.163], [9.143, 8.753, 10.152], [4.874, 7.335, 6.202], [8.256, 4.988, 3.01], [0.582, 8.429, 8.2], [10.387, 2.61, 6.949], [8.071, 2.875, 0.213], [3.571, 9.905, 7.026], [2.078, 1.711, 5.93], [8.35, 1.746, 3.477], [5.349, 5.679, 3.713], [3.238, 5.065, 4.828], [7.079, 2.225, 8.171], [5.258, 2.077, 6.027], [8.128, 8.112, 1.859], [0.872, 6.506, 0.734], [3.978, 1.246, 8.577], [5.908, 4.866, 9.135], [3.456, 0.623, 0.573], [6.493, 6.864, 0.226], [0.387, 1.994, 4.075], [9.0, 0.823, 9.411], [10.192, 6.942, 3.081], [6.027, 2.87, 3.437], [1.235, 0.828, 9.275], [5.671, 8.193, 2.631], [4.931, 4.543, 6.84], [6.554, 10.437, 8.924], [8.582, 0.241, 1.283], [3.262, 8.947, 10.038], [6.173, 1.102, 1.527], [3.044, 8.256, 1.876], [8.321, 1.448, 6.053], [7.398, 7.095, 4.406], [8.095, 6.512, 8.837], [0.988, 3.319, 9.908], [3.656, 6.335, 9.972], [6.465, 4.558, 1.166], [1.534, 9.816, 5.464], [0.265, 9.4, 2.392], [5.397, 8.017, 8.701], [7.253, 9.99, 3.899], [3.471, 2.702, 3.978], [9.546, 5.22, 6.867], [10.561, 4.618, 4.273], [0.34, 6.069, 8.852], [4.382, 6.008, 1.537], [9.956, 3.126, 1.748], [8.213, 8.704, 7.718], [3.489, 3.781, 9.078], [0.869, 8.929, 10.684], [9.85, 7.494, 5.72], [5.023, 0.506, 3.814], [3.453, 3.181, 1.014], [10.001, 10.512, 7.269], [9.121, 5.831, 0.722], [1.87, 4.844, 2.733], [2.643, 0.352, 3.035], [6.424, 10.161, 6.166], [1.685, 4.327, 6.572], [2.733, 7.013, 7.72]], "Zr": [[4.221, 1.664, 2.299], [7.707, 3.185, 2.261], [4.594, 6.238, 7.933], [0.508, 4.221, 8.057], [10.087, 0.821, 2.756], [3.392, 0.427, 5.053], [0.182, 8.552, 4.319], [6.751, 1.167, 4.685], [10.641, 5.083, 2.192], [10.113, 2.248, 10.54], [10.601, 10.101, 9.188], [6.965, 1.268, 10.346], [7.816, 5.0, 10.161], [10.05, 7.897, 1.12], [3.232, 6.264, 3.223], [5.01, 4.033, 4.866], [4.458, 9.974, 8.749], [8.907, 5.712, 4.887], [2.107, 9.988, 1.34]]}}, "run_times": ["melt and quench on the learned potential PET-MAD-S 1.6 (with VASP's single points, to correct its pressure), 4 runs (99 atoms): 5,641 to 10,044 s each on 4 vCPUs (AMD EPYC, Intel Xeon).", "r²SCAN+rVV10 relaxation in VASP, 6 runs (99 to 102 atoms): 300 to 1,304 s each on 16 vCPUs (AMD EPYC, Intel Xeon).", "r²SCAN response to a field in VASP, 4 runs (99 to 102 atoms): 1,273 to 2,703 s each on 16 vCPUs (AMD EPYC).", "r²SCAN+rVV10 force constants in VASP, 4 runs (99 to 102 atoms): 419 to 910 s each on 16 vCPUs (AMD EPYC, Intel Xeon).", "r²SCAN+rVV10 elastic constants in VASP, 5 runs (99 to 102 atoms): 791 to 1,302 s each on 16 vCPUs (AMD EPYC).", "HSE06 levels in VASP, 4 runs (99 to 102 atoms): 217 to 298 s each on 16 vCPUs (AMD EPYC).", "r²SCAN optical spectrum in VASP, 4 runs (99 to 102 atoms): 589 to 1,066 s each on 16 vCPUs (AMD EPYC, Intel Xeon).", "melt and quench on the learned potential PET-MAD-S 1.6, 2 runs (102 atoms): 5,128 to 8,525 s each on 4 vCPUs (AMD EPYC, Intel Xeon).", "r²SCAN+rVV10 elastic constants in VASP, with no result: 856 s on 16 vCPUs (AMD EPYC)."]}